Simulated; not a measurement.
{"fragment": "CH3N(C)CH2", "formula": "C3H5N", "face": "Ni(111)", "about": "Part of a network of reactions for the thermal atomic layer deposition of Ni on itself. The slab was cut from the crystal at rev-vdW-DF2's lattice (a = 3.497 Å), and is 6.1 Å thick, with its lowest 50% of atoms held. It's a magnet in rev-vdW-DF2, with up to 0.7 μB on an atom, and the learned potentials that proposed its structures take no spin. In rev-vdW-DF2's tests of this slab with Cl, CO and an adatom, a finer k-mesh than the energies' moved an energy of adsorption by up to 0.01 eV (0.8%), a wider cell (where the site was the same) by 0.007 eV (0.4%), and more held layers by 0.01 eV (0.6%), where the percentages are of those energies' mean size. r²SCAN+rVV10 makes the clean slab a stronger magnet than rev-vdW-DF2 does (0.81 μB an atom against 0.65), and can stand apart on it: counted from CH₄ and H₂, it puts a C atom 0.48 eV higher, against at most 0.13 on the pure metals without spin.", "method": "Plane-wave PAW DFT. rev-vdW-DF2 made the structures and vibrations, from starts that learned potentials proposed, and r²SCAN+rVV10, optB88-vdW and RPBE are single points on those structures. optB88-vdW is close kin to rev-vdW-DF2, so their agreement shows little, and RPBE has no dispersion, so it binds large fragments too weakly. A star marks what is adsorbed. Each fragment is alone in its cell on a clean face, where a film that grows is crowded and rough. Energies are electronic, with no zero-point energy unless they say so. The slab is Ni64, with its lowest 32 atoms held, in a cell of 0.85 nm² by 22.5 Å, with a dipole correction. Its k-mesh is 2×2 shifted for structures and 3×3 shifted for energies, which are extrapolated from a Gaussian smearing of 0.2 eV. Each energy had a search for lower electronic states. rev-vdW-DF2's also tested for a magnet, and the other methods have spin only where it found one. Free molecules and solids were relaxed in rev-vdW-DF2 too, in cells and meshes of their own, and each method has one cutoff for them and the slab. Atoms count as bonded within 1.22 times the sum of their covalent radii plus 0.1 Å, and hollows of different stacking aren't told apart. Wavenumbers are with the slab held still, so by the reduced mass the stretch of a bond to one of its atoms is too low, by up to about half where that atom is much the lighter.", "search": "The learned potential PET-MAD relaxed 112 starts, which were made by docking it at random sites. It then tried 64 changes to the lowest. Another learned potential relaxed 144 more starts. DFT relaxed 5 of the proposed structures.", "known_errors": ["Against 9 binding energies of H, O and small molecules on Ru, Rh and Ir, derived from measurements, the mean absolute error was 0.33 eV (29% of the mean size) in rev-vdW-DF2, 0.49 (43%) in r²SCAN+rVV10, 0.33 (29%) in optB88-vdW and 0.29 (25%) in RPBE. In rev-vdW-DF2, all of them were too strong. RPBE's error is mostly that of NH₃ and two alkanes, which it binds too weakly or not at all. In rev-vdW-DF2, 7 differences between them of over 0.2 eV (0.61 on average) were 25% off, and 100% had the right sign. So rev-vdW-DF2 missed our pass mark (0.2 eV and 25%, with differences under 50% off and 85% right in sign). Trends between faces are barely tested. No measured case had a halogen, a precursor or a large ligand, or was on Mo or a compound.", "A random 75 early fragments were searched again, about three times as hard and from another seed. In rev-vdW-DF2 that found a state over 0.1 eV lower (3% of a mean formation energy) in 6 of them, by at most 0.8 eV. The larger ones among them had had about 50 to 65 starts on PET-MAD, where later ones have 112."], "first_starts_that_became_something_else_on_PET-MAD": {"CH3NC* + CH2*": 2}, "formation_energy_eV": {"reaction": "3 CH4(g) + NH3(g) → CH3N(C)CH2* + 5 H2(g)", "rev-vdW-DF2": 3.34, "r²SCAN+rVV10": 3.87, "optB88-vdW": 3.34, "RPBE": 4.93, "range": "1.59 eV, 41% of their mean size (0.53 eV without RPBE)", "signs": "agree"}, "in_rev-vdW-DF2": {"bonded": "C to 3 Ni; N to 1 Ni; C to 1 Ni", "bonds_to_the_slab_Å": {"C1–Ni(s)": [1.82, 1.83, 1.92], "N2–Ni(s)": [2.17], "C3–Ni(s)": [1.97]}, "own_bonds_Å": {"C1–N2": 1.36, "N2–C3": 1.47, "C3–H4": 1.1, "C3–H5": 1.1, "N2–C6": 1.47, "C6–H7": 1.1, "C6–H8": 1.1, "C6–H9": 1.1}, "bader_charge_e": -0.4, "bader_charges_e": {"C1": 0.03, "N2": -1.07, "C3": 0.14, "H4": 0.03, "H5": 0.04, "C6": 0.32, "H7": 0.05, "H8": 0.03, "H9": 0.04}, "work_function_eV": {"clean": 5.33, "with_it": 4.24}, "d_band_centre_of_the_bonded_atoms_when_clean_eV": -1.46, "moment_of_the_cell_μB": {"clean": 41.45, "with_it": 39.32}, "largest_move_of_a_slab_atom_Å": 0.19, "wavenumbers_cm-1": "89 126 176 192 267 294 343 466 527 575 638 818 976 1040 1081 1122 1164 1307 1381 1412 1424 1448 2929 2936 3009 3009 3044", "poses_and_their_eV_above_it_on_the_structures_mesh": [["C to 3 Ni; N to 1 Ni; C to 1 Ni", 0.0], ["C to 3 Ni; N to 1 Ni; C to 1 Ni", 0.02], ["C to 3 Ni; C to 1 Ni", 0.12]], "structure_Å": "C1 0.00 0.00 1.18; N2 0.36 -0.96 2.07; C3 1.78 -1.36 2.05; H4 1.89 -2.32 2.58; H5 2.40 -0.58 2.52; C6 -0.50 -1.38 3.19; H7 -1.52 -1.06 2.97; H8 -0.14 -0.91 4.12; H9 -0.46 -2.47 3.28; Ni(s) -1.34 0.69 0.14; Ni(s) -0.10 -1.55 0.04; Ni(s) 1.18 0.74 0.00; Ni(s) 2.38 -1.47 0.19"}, "run_times": ["a search for a fragment's poses with the learned potential PET-MAD (73 atoms): 428 s on 16 vCPUs (AMD EPYC).", "relaxations with a learned potential, and not DFT (73 atoms): 24 s on one shared H100.", "rev-vdW-DF2 relaxation of a slab, 6 runs (64 to 73 atoms): 78 to 613 s each on 16 vCPUs (AMD EPYC, Intel Xeon).", "rev-vdW-DF2 single point on a slab, with a search for lower electronic states, 3 runs (64 to 73 atoms): 145 to 321 s each on 16 vCPUs (AMD EPYC, Intel Xeon).", "r²SCAN+rVV10 single point on a slab, with a search for lower electronic states, 2 runs (64 to 73 atoms): 550 to 742 s each on 16 vCPUs (AMD EPYC, Intel Xeon).", "optB88-vdW single point on a slab, with a search for lower electronic states, 2 runs (64 to 73 atoms): 158 to 635 s each on 16 vCPUs (AMD EPYC, Intel Xeon).", "RPBE single point on a slab, with a search for lower electronic states, 2 runs (64 to 73 atoms): 188 to 316 s each on 16 vCPUs (AMD EPYC, Intel Xeon).", "rev-vdW-DF2 force constants of an adsorbate by finite differences in the DFT code, 2 runs (73 atoms): 816 to 1,388 s each on 16 vCPUs (AMD EPYC, Intel Xeon)."]}